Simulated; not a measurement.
{"formula": "Bi3OBr7", "space_group": "P3m1", "property": "refractive index and optical absorption", "method": {"name": "r²SCAN with spin–orbit coupling, by independent particles, with the shift that would give HSE06's gap without the coupling, and without excitons, local fields or phonons", "program": "dft", "known_error": "In our tests it missed 15 measured gaps of compounds of Tl, Pb or Bi by 0.4 eV on average, mostly too low, and eight refractive indices were 4% too high."}, "notes": ["Each transition is smeared by 0.1 eV, which limits how well an onset is placed.", "Local fields would lower the index and the absorption most for light polarised perpendicular to its layers. In our tests on four layered semiconductors, that index less the one within the layers was 0.2 to 0.6 too high, so a large birefringence may be half the real one, and a small one many times too small or of the wrong sign.", "The remaining notes are on the crystal's structure and ground state.", "The gap of a halide in r²SCAN+rVV10 is typically 25 to 35% too narrow, by our tests.", "With spin–orbit coupling a gap in r²SCAN+rVV10 is usually too narrow, so it needn't be nearer the real one than the gap without."], "values": {"refractive_index_at_long_wavelengths": 2.41, "electronic_permittivity": 5.82, "refractive_index_at_589_nm": 2.7, "refractive_index_at_589_nm_by_polarisation": {"across c": 2.76, "along c": 2.59}, "birefringence_at_long_wavelengths": 0.108, "birefringence_at_589_nm": 0.174, "abbe_number": null, "onset_of_direct_absorption_at_1_per_μm_eV": 2.47, "onset_above_band_gap_eV": 0.31, "onset_of_direct_absorption_at_10_per_μm_eV": 2.66, "direct_absorption_at_589_nm_per_μm": 0, "efficiency_of_an_ideal_solar_cell_0.5_μm_thick_by_direct_absorption_percent": 11.0}, "structure": {"cell": {"a": 7.972, "c": 6.405}, "sites": [["Bi", "3d", 0.1545, 0.8455, 0], ["O", "1a", 0, 0, 0.1114], ["Br", "1b", "1/3", "2/3", 0.726], ["Br", "3d", 0.5059, 0.4941, 0.2513], ["Br", "3d", 0.8312, 0.1688, 0.7199]], "relaxed_in": "r²SCAN+rVV10", "starting_structure": "a calculated one from the Alexandria database"}, "ground_state": {"method": "r²SCAN+rVV10", "program": "dft", "energy_above_hull_meV_per_atom": 87, "magnetic_order": "none"}, "notes_on_the_results": {"notes": ["Every transition is moved up by 0.50 eV, which without the coupling would make the least direct gap 3.05 eV, as in HSE06. The coupling narrows r²SCAN's least direct gap by 0.60 eV, to 1.96 eV, which the shift makes 2.46 eV. It narrows r²SCAN's band gap by 0.59 eV, and the same change turns the 2.75 eV in HSE06 into 2.16 eV.", "The polarisations' onsets lie close together: their spread, from where one reaches 1 per μm to where all do, is 0.07 eV.", "Up to 9 eV, the mean ε₂, smoothed by 0.1 eV, has peaks of 3.6 at 2.9 eV, 7.8 at 3.8 eV and 6.7 at 4.6 eV.", "The mean index rises by 0.5021 from 656 to 486 nm, for an Abbe number of 3.4, which doesn't count, since the crystal absorbs at or near those wavelengths.", "Sunlight (AM1.5G) offers 11.3 mA/cm² above the band gap of 2.16 eV, of which a film 500 nm thick on a mirror, with no reflection at its front, absorbs 6.5 by direct transitions. With only the radiative loss of a perfect absorber with that gap, a film's efficiency would be 11.0%.", "Without the coupling, by the same functional and shift, absorption would reach 1 per μm at 3.28 eV, which is 0.53 eV above its band gap of 2.75 eV; the index at 589 nm would be 2.46; the Abbe number would be 11.1; a film's efficiency would be 2.2%."]}, "run_times": {"this_property": ["r²SCAN single point, 2 runs (11 atoms): 9 s (36 k-points) and 14 s (150 k-points) on 4 vCPUs (Intel Xeon).", "r²SCAN single point with band energies, 2 runs (11 atoms, 36 k-points): 16 s (bands at 23 k-points) and 20 s (bands at 53 k-points) on 4 vCPUs (Intel Xeon).", "HSE06 single point with band energies (11 atoms, 36 k-points, bands at 3 k-points): 21 s on 16 vCPUs (AMD EPYC).", "r²SCAN+SOC single point with band energies (11 atoms, 36 k-points, with a search for the band edges over many further k-points): 15 s on 16 vCPUs (Intel Xeon).", "r²SCAN+SOC single point with independent-particle optics (11 atoms, 48 k-points, 3,072-point k-mesh for the optics, 224 bands): 11 min on 16 vCPUs (Intel Xeon).", "r²SCAN single point with independent-particle optics (11 atoms, 48 k-points, 3,072-point k-mesh for the optics, 112 bands): 5.1 min on 16 vCPUs (Intel Xeon).", "r²SCAN single point with independent-particle optics (11 atoms, 60 k-points, 112 bands, k·p interpolation between the k-points): 26 s on 4 vCPUs (AMD EPYC).", "Together these used 4.5 vCPU-hours."]}}